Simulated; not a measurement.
{"formula": "ThRh", "space_group": "Cmcm", "property": "phonon-limited electrical resistivity", "method": {"name": "Harmonic phonons and their coupling to the electrons by linear response in PBEsol, with spin–orbit coupling, and then the Boltzmann equation, whose result our own script scales to the converged plasma energy", "program": "dft", "known_error": "In our tests on 16 heavy metals it gave 0.6 to 1.3 times the measured resistivities, and typically 0.85 times."}, "notes": ["The mesh of phonons stands for a supercell 11 Å wide. The electrons' smearing of 0.4 eV, with which the phonons were calculated, can hide a weak charge-density wave. For the sums over the Fermi surface, the phonons and their coupling were interpolated onto a much denser mesh.", "The resistivity that is given without an axis is the inverse of the conductivity's mean over directions, the mean free path is a mean too, and the plasma energy a root mean square.", "In our tests on 19 superconductors, which were without spin–orbit coupling, λ in PBEsol missed the value inferred from experiment by a factor of 1.4 on average.", "It's in PBEsol since we don't run r²SCAN's linear response with spin–orbit coupling."], "caution": "Some of these results are doubtful; see the notes after them.", "structure": {"cell": {"a": 3.89, "b": 11.587, "c": 4.117}, "sites": [["Th", "4c", 0, 0.1353, 0.25], ["Rh", "4c", 0, 0.4013, 0.25]], "relaxed_in": "r²SCAN", "starting_structure": "a calculated one from the Materials Project"}, "values": {"resistivity_300K_microohm_cm": 16, "resistivity_by_axis_300K_microohm_cm": {"a": 15, "b": 24, "c": 13}, "resistivity_rise_300K_percent_per_K": 0.34, "resistivity_77K_microohm_cm": 3.4, "resistivity_of_8nm_wire_along_best_of_three_axes_300K_microohm_cm": 23, "current_weighted_mean_free_path_300K_nm": 8.1, "drude_lifetime_300K_fs": 12, "electronic_thermal_conductivity_by_wiedemann_franz_300K_W_per_m_K": 45, "plasma_energy_eV": 5.0, "plasma_energy_by_axis_eV": {"a": 5.2, "b": 4.1, "c": 5.6}, "root_mean_square_fermi_speed_1e6_m_per_s": 0.59, "states_of_both_spins_at_fermi_level_per_eV_per_atom": 0.62, "electron_phonon_coupling_lambda": 0.36, "transport_electron_phonon_coupling": 0.34, "phonon_energy_below_which_half_of_the_transport_coupling_lies_meV": 9.8, "phonon_energy_below_which_half_of_the_resistivity_at_77K_lies_meV": 8.8}, "ground_state": {"method": "r²SCAN", "program": "dft", "energy_above_hull_meV_per_atom": 0, "magnetic_order": "none"}, "notes_on_the_results": {"notes": ["The values aren't for the structure given, but for the one to which it relaxes again in PBEsol without spin–orbit coupling, where its volume is 3.5% smaller and its cell's proportions change by 2%.", "In μΩ cm, the resistivity is 1207 times the transport coupling, λ_tr, over the square of the plasma energy in eV, times 0.99 for how fully 300 K excites the phonons, and times 0.99 for the rest: the current favours the states that scatter least, and the bands change within kT of the Fermi level. The rise with temperature and the value at 77 K are by Ziman's formula, which at 77 K lay 10 to 80% above the full Boltzmann equation in our tests.", "The wire is a square one along c, the best of three directions at right angles, whose walls scatter every electron diffusely. Wires in other directions may differ: in our two tests on cubic metals, they gave up to 7% more in NiAl, and about twice as much in ReO₃.", "The mean free path isn't scaled to the converged plasma energy, and its convergence with the mesh for the Fermi surface wasn't checked. With an eighth of the points on the mesh for the Fermi surface, the resistivity comes out within 1%, and the wire's differs by under 1%. The full mesh's density of states is within 3% of the converged one. The phonons' own mesh wasn't refined. The phonons were calculated directly at none of the wavevectors that would double the primitive cell, so an instability there could be missed.", "The remaining notes are on the crystal's structure and ground state.", "Learned potentials relaxed some other structures of this formula and put them higher, and DFT didn't calculate them, so one may still be lower."]}, "run_times": {"this_property": ["PBEsol single point (4 atoms, 120 k-points): 5 s on 4 vCPUs (AMD EPYC).", "PBEsol relaxation (4 atoms, 400 k-points, 6 steps): 15 s on 4 vCPUs (AMD EPYC).", "PBEsol relaxation (4 atoms, 2,304 k-points, 6 steps): 15 s on 16 vCPUs (AMD EPYC).", "PBEsol+SOC DFPT electron–phonon coupling with its ground state, Boltzmann resistivity and Eliashberg equations (4 atoms, 405 k-points, 15-point q-mesh, 7,680-point fine k- and q-mesh): 1.7 h on 60 vCPUs (Intel Xeon).", "Together these used 103 vCPU-hours."]}}